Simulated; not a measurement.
{"formula": "Zr5Mn4Pd", "space_group": "P4/mmm", "property": "electric field gradients and quadrupole couplings", "method": {"name": "r²SCAN", "program": "our DFT code", "known_error": "In our tests on 74 crystals, none a known magnet or with a U, 83 quadrupole couplings lay typically 10% from the measured ones, but small ones can be far off, and in four salts with nearly degenerate d orbitals Fe's Mössbauer splittings were mostly 1.6 to 3 times too large."}, "notes": ["The gradients are for atoms at rest. Vzz is the tensor's principal value of largest size. A coupling is the size of eQVzz/h, for the isotope's tabulated quadrupole moment Q (Stone, IAEA, INDC(NDS)-0833, 2021). A site's number counts its element's sites in the structure's order.", "The gradient at Pd is what is left of large parts that cancel. In our repeats of gradients over 0.3 × 10²¹ V/m² that passed our other checks, our DFT code's and VASP's sizes differed by over a quarter at 3 of 36 sites of Pd and 12 of 55 of Pt.", "The gradients are those of the magnetic state, whose order, uneven filling of the orbitals or slight distortion can give a site a gradient or an asymmetry that the structure's symmetry forbids. Where it makes a site's atoms differ, the largest is given. An NQR line leaves out the hyperfine field of that order, which would split it.", "The remaining notes are on the crystal's structure and ground state.", "r²SCAN can give a metal moments that are too large, or that the real one lacks, and can choose the wrong order.", "r²SCAN's large moments on Mn made several metals' volumes over 5% too large in our tests."], "caution": "Some of these results are doubtful; see the notes after them.", "values": {"sites": {"Zr1": {"Vzz_1e21_V_per_m2": -0.58, "asymmetry": 0.0, "isotope": "91Zr", "quadrupole_coupling_size_MHz": 2.49, "highest_NQR_line_MHz": 0.746}, "Zr2": {"Vzz_1e21_V_per_m2": -2.94, "asymmetry": 0.0, "isotope": "91Zr", "quadrupole_coupling_size_MHz": 12.5, "highest_NQR_line_MHz": 3.76}, "Zr3": {"Vzz_1e21_V_per_m2": -2.06, "asymmetry": 0.0, "isotope": "91Zr", "quadrupole_coupling_size_MHz": 8.76, "highest_NQR_line_MHz": 2.63}, "Mn1": {"Vzz_1e21_V_per_m2": -1.02, "asymmetry": 0.0, "Vzz_axis": "along c", "isotope": "55Mn", "quadrupole_coupling_size_MHz": 8.17, "highest_NQR_line_MHz": 2.45}, "Mn2": {"Vzz_1e21_V_per_m2": -1.29, "asymmetry": 0.0, "Vzz_axis": "along c", "isotope": "55Mn", "quadrupole_coupling_size_MHz": 10.3, "highest_NQR_line_MHz": 3.09}, "Pd": {"Vzz_1e21_V_per_m2": -1.98, "asymmetry": 0.0, "isotope": "105Pd", "quadrupole_coupling_size_MHz": 31.5, "highest_NQR_line_MHz": 9.46}}}, "structure": {"cell": {"a": 3.121, "c": 19.384}, "sites": [["Zr", "1a", 0, 0, 0], ["Zr", "2g", 0, 0, 0.2037], ["Zr", "2g", 0, 0, 0.4021], ["Mn", "2h", 0.5, 0.5, 0.1002], ["Mn", "2h", 0.5, 0.5, 0.3047], ["Pd", "1d", 0.5, 0.5, 0.5]], "relaxed_in": "r²SCAN", "starting_structure": "a guess, made by putting other elements into a known structure and scaling its cell"}, "ground_state": {"method": "r²SCAN", "program": "our DFT code", "energy_above_hull_meV_per_atom": 106, "magnetic_order": "antiferromagnetic", "kind_of_order_is_decided_in_this_method": false}, "notes_on_the_results": {"notes": ["At Mn1, a coarser mesh of k-points changes the gradient by 5%.", "By Löwdin's projections, Mn1's d orbitals hold 5.57 electrons, and dxy + dx²−y² − (dxz + dyz)/2 − dz² is −0.03, with z along the axis of Vzz; Mn2's d orbitals hold 5.56 electrons, and dxy + dx²−y² − (dxz + dyz)/2 − dz² is −0.02, with z along the axis of Vzz. These counts move charge from anions to cations, so they compare only between sites with like neighbours, and to about 0.03 electron. A positive imbalance makes Vzz more positive, but uneven p orbitals, which aren't counted, often outweigh it.", "At Zr1, Zr2, Zr3 and Pd, a coarser mesh of k-points may change the gradient by up to a quarter, or by 0.04 × 10²¹ V/m² where it is small.", "The remaining notes are on the crystal's structure and ground state.", "The crystal's relaxation moved far from the starting structure.", "The magnetic order is undecided, since the lowest states are too close to rank with confidence."]}, "run_times": {"this_property": ["Our DFT code, r²SCAN single point with electric field gradients, 2 runs (20 atoms, spin-polarised): 41 s (242 k-points) and 58 s (484 k-points) on 16 vCPUs (AMD EPYC).", "Our DFT code, r²SCAN single point (20 atoms, 242 k-points, spin-polarised): 56 s on 16 vCPUs (AMD EPYC).", "Together these used 41 vCPU-minutes."]}}